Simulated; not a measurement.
{"molecule": "Sc(OAc)3", "what": "The cross section and rate for the ionisation of tris(acetato)scandium by electrons, with its polarisability, in the gas", "formula": "C6H9O6Sc", "ligands": {"OAc": "acetato"}, "about": "Each species is calculated as one molecule in vacuum, in its lowest form found. Molecules are chosen to fill series, and some have never been made.", "series": ["The ions of M(OAc)3, in the gas", "The ions of ScX3, in the gas"], "method": {"structure": "The lowest form found of the neutral, a singlet, from starts that the learned potential OrbMol-v2 proposed. It was relaxed in ωB97X-D3(BJ), in PySCF.", "cross_section": "The binary-encounter-Bethe (BEB) model of Kim and Rudd (Phys. Rev. A 50, 3954), a formula with no fitted constant, on the binding and kinetic energies of Hartree–Fock orbitals from PySCF 2.15.1. Those are in def2-TZVP. The level with the largest share (99%) of the orbital that ωB97X-D3(BJ)'s ion lacks is moved to ωB97M-V's vertical ionisation energy, as is any that lies above that, and the others keep Hartree–Fock's energies, which are often too deep. The rates depend strongly on those levels, so they're rougher than the peak. It's the total over all the ions that a collision gives, but leaves out excitation followed by autoionisation. Orbitals of like energies are listed together. Atoms beyond Ne have that basis uncontracted, and SBKJC core potentials, after Huo and Kim (Chem. Phys. Lett. 319, 576). Ionisation from those cores is left out.", "on_G₀W₀'s_levels": "The same sum, on ωB97X-D3(BJ)'s orbitals in that basis, with their binding energies from PySCF's G₀W₀ (density-fitted, by analytic continuation), and with no level moved. Each estimates a band of the photoelectron spectrum, without spin–orbit coupling, though beyond about 20 eV a real band often breaks up into satellites. Levels that DFT puts deeper than 40 eV only keep DFT's energies, and are marked so. A level's make-up is Löwdin's, in the free atoms' orbitals.", "dipole_and_polarisability": "ωB97M-V without its VV10 term, in PySCF, with all electrons in x2c-TZVPPall and diffuse functions. The polarisability is the electronic part alone, from the dipole in small static fields."}, "checks_against_measurements": ["On 1 measured peak cross section of a transition metal's compound, BEB on Hartree–Fock's levels is off by 0.30 Å² (2.0%), but that is too few to judge. BEB on G₀W₀'s levels is off by 9.7%.", "The rates, and the cross sections away from the peak, aren't checked.", "On 23 measured first photoelectron bands of transition metals' compounds (mostly closed shells), G₀W₀ is off by a mean of 0.25 eV (2.6%) and at most 0.7 eV, which passes the limit of 5% that was set beforehand. Their deeper levels aren't checked.", "On 16 measured polarisabilities (of hydrides, halides, three metallocenes and OsO4), ωB97M-V is off by a mean of 0.31 Å³ (3.6%), which passes the limit of 6% that was set beforehand, as do its trends. It had no case like this one, so this counts as unchecked."], "doubts": ["Some of these results are doubtful; see the notes after them."], "vertical_ionisation_energy_eV": {"ωB97M-V": 10.84, "PBE0-D3(BJ)": 10.16, "r²SCAN-D4": 9.56, "B2GP-PLYP-D3(BJ)": 11.18}, "Hartree–Fock_orbitals_[binding_eV,kinetic_eV,electrons]": [[12.8, 60.8, 6], [13.0, 63.6, 6, "moved to the ionisation energy"], [13.6, 63.3, 4], [13.8, 54.0, 2], [15.1, 35.7, 6], [15.6, 33.7, 6], [17.6, 38.0, 6], [18.5, 48.1, 6], [18.6, 55.0, 6], [21.0, 60.2, 6], [27.7, 39.1, 6], [36.1, 77.2, 6], [39.2, 68.2, 6], [44.9, 56.3, 6], [72.4, 32.6, 2], [308.1, 436.0, 12], [559.4, 794.4, 12]], "BEB_cross_section_Å²": {"12 eV": 0.24, "15 eV": 1.38, "20 eV": 5.26, "30 eV": 12.6, "50 eV": 19.9, "70 eV": 22.4, "100 eV": 23.0, "200 eV": 19.6, "500 eV": 12.2, "1000 eV": 7.54}, "its_peak": {"eV": 92, "Å²": 23.0}, "BEB_rate_coefficient_for_Maxwellian_electrons_m³_per_s": {"kT = 2 eV": {"value": 2.2e-16, "with_the_methods'_highest_and_lowest_ionisation_energies": [1.9e-16, 3.8e-16]}, "kT = 3 eV": {"value": 2.3e-15, "with_the_methods'_highest_and_lowest_ionisation_energies": [2.2e-15, 3.2e-15]}, "kT = 5 eV": {"value": 1.9e-14, "with_the_methods'_highest_and_lowest_ionisation_energies": [1.8e-14, 2.3e-14]}, "kT = 10 eV": {"value": 1.2e-13, "with_the_methods'_highest_and_lowest_ionisation_energies": [1.2e-13, 1.3e-13]}}, "on_G₀W₀'s_levels": {"G₀W₀_levels_[binding_eV,kinetic_eV,electrons,make-up]": [[11.2, 67.5, 4, "92% O 2p"], [11.4, 64.2, 8, "93% O 2p"], [11.9, 64.6, 4, "79% O 2p"], [12.3, 56.3, 2, "64% O 2p, 22% C 2p"], [14.1, 37.2, 6, "43% C 2p, 27% O 2p"], [14.7, 36.1, 6, "48% C 2p, 31% H 1s"], [16.1, 37.9, 2, "50% C 2p, 33% O 2p"], [16.2, 43.2, 4, "43% C 2p, 40% O 2p"], [16.4, 47.4, 6, "42% O 2p, 37% C 2p"], [16.6, 53.0, 6, "55% O 2p, 23% C 2p"], [18.5, 59.2, 6, "36% O 2p"], [24.4, 39.9, 6, "48% C 2s, 24% H 1s"], [30.4, 78.5, 6, "66% O 2s, 27% C 2p"], [33.3, 68.5, 6, "51% O 2s, 25% C 2s"], [39.6, 55.8, 6, "95% Sc 3p"], [62.3, 32.3, 2, "97% Sc 3s", "DFT's"], [281.8, 435.5, 12, "99% C 1s", "DFT's"], [523.0, 793.8, 12, "100% O 1s", "DFT's"]], "BEB_cross_section_Å²": {"12 eV": 0.24, "15 eV": 2.07, "20 eV": 7.13, "30 eV": 15.4, "50 eV": 23.3, "70 eV": 25.9, "100 eV": 26.2, "200 eV": 22.1, "500 eV": 13.6, "1000 eV": 8.4}, "its_peak": {"eV": 88, "Å²": 26.3}, "BEB_rate_coefficient_for_Maxwellian_electrons_m³_per_s": {"kT = 2 eV": 3e-16, "kT = 3 eV": 3.1e-15, "kT = 5 eV": 2.5e-14, "kT = 10 eV": 1.5e-13}, "agreement": "Its first level, at 11.11 eV, is 2% above ωB97M-V's vertical ionisation energy. Its peak is 14% above that on Hartree–Fock's levels, and its rate at kT = 3 eV is 36% above theirs."}, "in_ωB97M-V": {"dipole_moment_D": 0.16, "mean_polarisability_Å³": 17.2}, "atoms_in_ωB97X-D3(BJ)_Å": "Sc 0.000 0.000 0.000; O -1.698 0.885 0.930; C -1.300 2.034 0.547; C -2.105 3.265 0.844; O -0.217 2.112 -0.122; H -2.767 3.450 -0.016; H -2.725 3.112 1.736; H -1.443 4.133 0.960; O 1.271 -0.337 -1.670; C 0.260 -0.684 -2.365; C 0.420 -1.053 -3.810; O -0.889 -0.681 -1.812; H 0.451 -0.120 -4.395; H -0.430 -1.658 -4.152; H 1.371 -1.579 -3.962; O 1.418 -0.140 1.578; C 1.041 -1.337 1.803; C 1.705 -2.158 2.869; O 0.111 -1.828 1.083; H 2.017 -1.516 3.703; H 2.608 -2.612 2.431; H 1.038 -2.961 3.209", "notes_on_the_results": {"doubts": ["In B2GP-PLYP-D3(BJ), Sc(OAc)3⁺ at the neutral's structure slid away from the electronic state that it started in."]}, "run_times": ["ωB97X-D3(BJ) relaxations of a neutral species, with its vibrations, and its single points in four functionals and with spin–orbit coupling, and its ions at that structure, its Hartree–Fock orbitals and its dipole in small fields, in PySCF (22 atoms): 1,601 s on 16 vCPUs (AMD EPYC).", "ωB97X-D3(BJ) single points of a neutral and its cation, with the neutral's Hartree–Fock orbitals and G0W0 levels, in PySCF (22 atoms): 297 s on 16 vCPUs (AMD EPYC)."]}